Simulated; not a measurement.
{"material": "amorphous As₅Te₈₀Se₁₅", "nominal_atomic_percent": {"As": 5.0, "Se": 15.0, "Te": 80.0}, "how_its_cells_were_made": "A learned potential (a NEP) cooled 6 melts of about 100 atoms (starting temperature 1200 K) at 0.7 K/ps, under 0.3 GPa, and another, PET-MAD, annealed them. VASP, in r²SCAN+rVV10 without spin, then relaxed each glass's atoms and volume at 0 K. The melts were cooled under a load, which was chosen to bring six trial glasses near their measured densities. So fast a quench leaves more disorder than a real glass has, and the composition may really crystallise or unmix.", "cell": "Number 6 of 6. One cell's values scatter about the glass's.", "atoms_in_the_cell": {"As": 6, "Se": 15, "Te": 81}, "structure": {"method": "A learned potential's quench, last relaxed in r²SCAN+rVV10 by our DFT code.", "cubic_cell_side_angstrom": 15.227, "positions_angstrom": {"As": [[4.41, 11.32, 5.65], [7.87, 0.67, 5.44], [14.65, 11.4, 14.18], [13.13, 8.25, 12.96], [7.03, 13.87, 8.88], [8.62, 5.36, 9.31]], "Se": [[11.69, 13.07, 4.76], [6.67, 9.7, 13.17], [10.56, 4.27, 8.45], [4.74, 9.46, 7.12], [12.97, 10.02, 3.57], [10.36, 0.95, 13.7], [6.89, 14.29, 0.61], [9.27, 7.38, 10.51], [0.43, 11.7, 1.1], [10.96, 5.41, 2.45], [8.98, 12.74, 9.75], [0.03, 9.05, 13.76], [6.86, 12.89, 6.75], [1.32, 12.09, 12.84], [8.42, 3.75, 11.17]], "Te": [[4.71, 12.0, 10.14], [4.87, 1.04, 8.11], [12.3, 13.84, 11.27], [11.34, 4.53, 12.68], [14.27, 5.56, 9.2], [9.89, 11.38, 1.55], [7.84, 1.14, 8.08], [1.15, 7.84, 7.55], [9.83, 10.41, 12.68], [0.03, 7.54, 10.8], [7.5, 6.42, 2.75], [9.41, 6.68, 14.18], [6.62, 12.47, 12.26], [4.31, 1.67, 3.51], [5.41, 14.92, 5.31], [13.35, 5.06, 14.42], [7.24, 5.19, 12.92], [7.25, 3.17, 0.02], [10.8, 0.32, 7.63], [4.4, 2.91, 14.94], [4.25, 8.85, 2.75], [4.99, 4.04, 4.98], [2.26, 10.64, 4.13], [12.64, 7.04, 6.15], [14.69, 14.2, 9.49], [2.04, 6.33, 12.65], [7.92, 3.19, 4.67], [10.48, 12.58, 7.66], [7.49, 8.07, 0.4], [1.61, 1.05, 4.82], [3.52, 14.02, 2.08], [7.33, 1.17, 2.14], [4.58, 14.81, 14.72], [13.79, 3.68, 5.51], [9.94, 13.43, 13.23], [1.32, 2.52, 14.27], [2.5, 5.51, 8.46], [4.8, 11.13, 14.31], [13.21, 2.61, 0.78], [7.76, 10.1, 4.55], [3.42, 9.73, 10.91], [6.53, 0.22, 12.29], [1.74, 7.33, 4.83], [4.08, 5.73, 15.03], [5.96, 8.0, 5.33], [13.69, 1.1, 4.63], [10.53, 1.62, 1.65], [5.13, 6.18, 8.54], [1.8, 6.24, 1.37], [11.66, 13.06, 0.32], [1.84, 3.7, 11.83], [14.27, 10.72, 7.29], [13.75, 8.5, 1.76], [0.1, 11.41, 9.79], [13.37, 5.31, 3.19], [1.43, 3.78, 2.53], [1.88, 0.24, 10.7], [10.2, 5.76, 6.24], [7.77, 8.91, 9.18], [1.02, 15.18, 2.27], [9.88, 7.53, 3.6], [14.18, 2.03, 8.75], [2.99, 9.23, 0.19], [4.68, 1.76, 10.88], [13.67, 12.45, 2.75], [11.6, 8.92, 15.13], [2.99, 12.83, 7.28], [9.97, 9.69, 7.33], [9.35, 12.94, 3.75], [13.76, 3.61, 11.2], [6.28, 10.8, 2.17], [5.41, 7.78, 10.92], [10.84, 1.96, 4.33], [12.32, 10.37, 11.5], [11.15, 0.96, 10.27], [1.66, 1.99, 8.15], [1.99, 4.45, 5.2], [12.92, 0.86, 13.76], [0.66, 12.62, 5.77], [12.21, 8.55, 8.54], [1.38, 14.66, 13.52]]}}, "density": {"method": "The volume that VASP's r²SCAN+rVV10 gave after the learned potential's quench.", "known_error": "It was about 4% under the measured density in 32 chalcogenide glasses and films.", "g_per_cm3": 5.63}, "thermal_conductivity": {"method": "Calculated by the harmonic theory of Allen and Feldman, in r²SCAN+rVV10 without spin, by our plane-wave PAW DFT code. That relaxed the cell's atoms again at its volume, to 0.003 eV/Å, and found its force constants by perturbation theory, at 300 eV and Γ. They were interpolated to 4×4×4 wavevectors. The long-ranged forces of the Born charges are left out in this cell, where the filled and empty levels at that k-point, which may be a defect's, lie within 0.5 eV, and the levels there are smeared by 0.05 eV. A mode's diffusivity sums its couplings to the others by the heat flux, and we gave that sum's delta function a Gaussian's standard deviation of 0.26 meV, which is four spacings of the lower half of the modes. The modes have Bose–Einstein statistics, and the structure is frozen at every temperature. Anharmonicity, the long free paths of sound waves, any electrons' heat and a film's interfaces are left out.", "known_error": "It usually reads low, and it failed its check on changes. For about 35 chalcogenide glasses and films at room temperature, it gave a median of about 0.75 of the measured value, and 0.6 to 1.15 for eight in ten. Most bulk selenides read about 0.7, as did Ge₂Sb₂Te₅, the best-measured film, while one laboratory's films and two Te-rich glasses mostly read high. It followed the changes among bulk Ge–Ga–Se glasses, but among like tellurides it did worse than assuming none. Other temperatures are unchecked, and many such glasses soften or crystallise below 600 K.", "cautions": ["Some of these results are doubtful; see the notes after them."], "at_300_k_w_per_m_k": 0.145, "along_x_y_and_z_at_300_k_w_per_m_k": [0.17, 0.123, 0.142], "by_temperature_w_per_m_k": {"100 K": 0.138, "150 K": 0.142, "200 K": 0.144, "250 K": 0.145, "300 K": 0.145, "400 K": 0.146, "500 K": 0.146, "600 K": 0.146}, "notes_on_the_results": {"cautions": ["In this cell, some interpolated modes away from Γ are imaginary, and are left out.", "In this cell, halving or doubling the Gaussian changes the value at 300 K by 16%.", "In this cell, halving or doubling the Gaussian changes the value at 100 K by 17%."]}}, "run_times": ["r²SCAN+rVV10 relaxation, perturbation theory and Allen–Feldman sums in our DFT code (102 atoms): 3,687 s on 16 vCPUs (AMD EPYC)."]}